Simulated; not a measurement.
{"formula": "BaSrMgAs2", "space_group": "Cmc2_1", "property": "refractive index and optical absorption", "method": {"name": "r²SCAN+rVV10 by independent particles, moved to HSE06's gap, without excitons, local fields, phonons or spin–orbit coupling", "program": "dft", "known_error": "In our tests on 54 crystals with direct gaps over 1.2 eV, it missed the refractive index measured below the gap by 3% on average, while Abbe numbers were about a quarter too high, and absorption near the edge was often only half the measured."}, "notes": ["The onsets share the error of HSE06's gap. In our tests on 150 semiconductors to which it gave 1 to 4 eV, HSE06 missed the measured gap by 0.3 eV on average, and was up to about 1 eV too narrow in ionic ones.", "The remaining notes are on the crystal's structure and ground state.", "The gap in r²SCAN+rVV10 is typically 20 to 30% too narrow, by our tests."], "caution": "Some of these results are doubtful; see the notes after them.", "values": {"refractive_index_at_long_wavelengths": 2.83, "electronic_permittivity": 8.02, "refractive_index_at_589_nm": 3.5, "refractive_index_at_589_nm_by_polarisation": {"along a": 3.47, "along b": 3.38, "along c": 3.63}, "birefringence_at_long_wavelengths": 0.056, "birefringence_at_589_nm": 0.252, "abbe_number": null, "onset_of_direct_absorption_at_1_per_μm_eV": 1.81, "onset_above_band_gap_eV": 0.15, "onset_of_direct_absorption_at_10_per_μm_eV": 2.32, "direct_absorption_at_589_nm_per_μm": 4.5, "efficiency_of_an_ideal_solar_cell_0.5_μm_thick_by_direct_absorption_percent": 24.8}, "structure": {"cell": {"a": 4.466, "b": 16.452, "c": 8.246}, "sites": [["Ba", "4a", 0, 0.0503, 0], ["Sr", "4a", 0, 0.2022, 0.3407], ["Mg", "4a", 0, 0.4037, 0.1393], ["As", "4a", 0, 0.1781, 0.7082], ["As", "4a", 0, 0.4428, 0.8085]], "relaxed_in": "r²SCAN+rVV10", "starting_structure": "a calculated one from the Open Quantum Materials Database"}, "ground_state": {"method": "r²SCAN+rVV10", "program": "dft", "energy_above_hull_meV_per_atom": 50, "magnetic_order": "none"}, "notes_on_the_results": {"notes": ["Every transition is moved up by 0.23 eV, which makes the least direct gap 1.66 eV, as in HSE06. That is also its band gap.", "The transition across r²SCAN+rVV10's least direct gap, at Γ, is weak: its Kane energy 2|p|²/m is 0.90 eV, as a mean over polarisations (2.7 along a, 0.00 along b and 0.00 along c). The first transition at that point whose mean Kane energy is 1 eV or more lies 0.13 eV higher.", "Some polarisation reaches 1 per μm at 1.78 eV, and at 1.91 eV all of them do, a spread of 0.13 eV. By axis, it is first reached at 1.78 eV along a, 1.80 eV along b and 1.91 eV along c.", "Up to 9 eV, the mean ε₂, smoothed by 0.1 eV, has a peak of 11 at 3.7 eV.", "Light of 589 nm lies above the direct gap, so the index there is the real part of a complex one, which we haven't tested and which can change fast with the wavelength. The mean index rises by 0.3942 from 656 to 486 nm, for an Abbe number of 6.3, which doesn't count, since the crystal absorbs at or near those wavelengths.", "Sunlight (AM1.5G) offers 23.9 mA/cm² above the band gap of 1.66 eV, of which a film 500 nm thick on a mirror, with no reflection at its front, absorbs 19.9. With only the radiative loss of a perfect absorber with that gap, a film's efficiency would be 24.8%.", "The remaining notes are on the crystal's structure and ground state.", "The crystal lies 50 meV per atom above another structure of this formula, one built by analogy with a form of BaCaMgAs₂, in space group Cmc2_1 too but with its atoms arranged differently."]}, "run_times": {"this_property": ["HSE06 single point with band energies (10 atoms, 48 k-points, bands at 3 k-points): 22 s on 16 vCPUs (AMD EPYC).", "r²SCAN+rVV10 single point with independent-particle optics (10 atoms, 60 k-points, 30-point k-mesh for the optics, 134 bands, k·p interpolation between the k-points): 48 s on 4 vCPUs (AMD EPYC).", "r²SCAN+rVV10 single point with independent-particle optics (10 atoms, 60 k-points, 1 k-point for the optics, 37 empty bands): 34 s on 4 vCPUs (AMD EPYC).", "Together these used 11 vCPU-minutes."]}}